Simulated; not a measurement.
{"material": "amorphous Hf₈₆Zr₈Al₆ oxide", "family": "amorphous high-κ oxides", "design": {"base": "Hf", "second": "Al", "second_percent": 6, "third": "Zr", "third_percent": 8, "fourth": null, "fourth_percent": 0, "nitrogen": 0}, "nominal_atomic_percent": {"Al": 2.02, "Hf": 28.96, "O": 66.33, "Zr": 2.69}, "method": "One cell of this glass, which learned potentials quenched from the melt and DFT then relaxed. One cell's values scatter about the glass's. Springs kept the hot anions from pairing. So fast a quench leaves more disorder than a real glass has, and the composition may really crystallise or unmix. VASP then calculated the cells in r²SCAN+rVV10 at one k-point, without spin. A cell counts as relaxed if no force is over 0.15 eV/Å. A learned potential proposes how the ions follow a strain or a field, and directions in which it slides are pinned. That can leave one cell's modulus a fifth too high. The moduli are Voigt's averages, an upper bound. Neighbours are counted within 1.32 times the cation's usual distance to its three nearest anions, and their means are over the cations. The mean bond length averages each kind of bond's median. The formation energy is from the elements' crystals and molecules, whose runs had their own cutoff and k-meshes, with no correction. The electrons' responses are plain r²SCAN's. The spectrum is of independent electrons on a finer mesh, with the empty bands raised by HSE06's shift. Tauc's line is fitted where α is 30,000 to 200,000 per cm, and no gap is given where it ends well below the cells' lowest transitions. The index is at 633 nm, from ε∞ in a finite field, with that spectrum's dispersion.", "check_against_measurements": {"summary": "Against measurements on dense films and bulk glasses of oxides and oxynitrides, this method's mean error, and its root-mean-square error in a change, were: density 1% low and 5% (45 cases); Young's modulus 18% low and 21% (29 cases); index 1% high and 3% (34 cases); dielectric constant κ 3% low and 37% (76 cases); Tauc gap 13% low and 23% (31 cases, and 1 with no value). Over amorphous materials of all sorts, they were 1% high and 2% for 50 bond lengths, and 1% high and 13% for 53 coordination numbers. No formation energy or thermal conductivity was compared.", "properties": {"density": {"bar": "met", "least_change_taken_as_resolved": "12%"}, "Young's modulus": {"bar": "missed, with an error in a change of 21% (23% among films), against a bar of 11% and 64% for predicting no change", "least_change_taken_as_resolved": "26%"}, "refractive index": {"bar": "missed, with an error in a change of 4.1% among films, against a bar of 3.5% and 19% for predicting no change", "least_change_taken_as_resolved": "7%"}, "dielectric constant κ": {"bar": "missed, with an error in a change of 37% (45% among films), against a bar of 15% and 90% for predicting no change", "least_change_taken_as_resolved": "57%"}, "Tauc gap": {"bar": "missed, with an error in a change of 23%, against a bar of 9% and 39% for predicting no change", "least_change_taken_as_resolved": "26%"}, "mean bond length": {"bar": "missed, with an error in a change of 2.7% among films, against a bar of 2% and 22% for predicting no change", "least_change_taken_as_resolved": "4%"}, "mean coordination number": {"bar": "missed, with an error in a change of 13% (15% among films), against a bar of 10% and 69% for predicting no change", "least_change_taken_as_resolved": "17%"}}}, "atoms_in_the_cell": {"Al": 2, "Hf": 29, "O": 67, "Zr": 3}, "density_g_per_cm3": 9.016, "youngs_modulus_gpa": 140.054, "mean_coordination": 6.529, "mean_bond_length_angstrom": 2.091, "formation_energy_ev_per_atom": -3.707, "static_dielectric_constant": 20.418, "refractive_index": 2.101, "tauc_gap_ev": 5.395, "bulk_modulus_gpa": 147.451, "shear_modulus_gpa": 52.193, "electronic_dielectric_constant": 4.289, "hse06_gap_between_levels_at_gamma_ev": 5.362, "failures": [], "structure_from_the_learned_potential": {"cubic_cell_side_angstrom": 10.702, "positions_angstrom": {"Al": [[5.765, 9.631, 6.346], [1.361, 1.423, 0.195]], "Hf": [[8.718, 10.104, 0.544], [1.048, 5.492, 8.861], [0.867, 5.152, 1.43], [2.477, 0.23, 6.122], [7.138, 1.499, 7.762], [9.12, 2.844, 9.874], [8.679, 8.397, 6.235], [6.174, 8.181, 1.586], [7.155, 5.084, 1.62], [0.372, 5.478, 4.806], [2.195, 2.394, 3.46], [0.338, 2.657, 7.056], [3.88, 6.02, 0.47], [7.403, 3.483, 4.516], [4.87, 0.416, 3.753], [5.716, 4.27, 9.236], [4.192, 1.145, 9.077], [5.579, 2.422, 1.38], [0.818, 8.381, 0.255], [5.24, 6.592, 6.293], [9.341, 7.787, 3.137], [8.487, 5.064, 7.299], [9.888, 10.633, 8.245], [4.201, 5.033, 3.611], [8.057, 0.309, 3.707], [3.294, 10.04, 1.191], [1.458, 7.923, 6.733], [6.896, 7.326, 9.189], [9.698, 2.785, 2.382]], "O": [[4.172, 9.729, 5.312], [6.498, 10.511, 4.898], [5.342, 6.318, 1.985], [2.92, 1.569, 7.592], [5.548, 8.28, 7.916], [4.408, 6.899, 4.41], [4.127, 10.01, 9.949], [7.755, 6.978, 2.26], [9.535, 6.923, 5.043], [9.982, 4.05, 5.97], [9.088, 0.901, 1.877], [6.66, 8.077, 5.799], [2.85, 0.366, 3.117], [1.962, 8.646, 2.231], [6.966, 2.322, 6.061], [5.254, 7.621, 10.534], [1.586, 9.36, 5.192], [2.142, 4.887, 10.52], [7.455, 9.667, 2.246], [10.09, 9.426, 9.854], [2.757, 5.622, 2.212], [0.505, 6.122, 6.927], [4.874, 3.067, 7.902], [10.026, 8.856, 1.604], [7.663, 3.121, 0.895], [5.179, 4.295, 0.534], [9.227, 1.913, 7.71], [0.548, 3.923, 3.253], [0.96, 1.983, 1.839], [8.578, 4.41, 2.987], [5.53, 0.261, 7.579], [1.501, 10.36, 0.309], [5.787, 2.059, 9.975], [4.62, 9.043, 2.621], [7.542, 5.123, 5.586], [6.422, 5.671, 7.824], [6.047, 4.184, 3.121], [7.235, 5.687, 10.334], [3.444, 7.119, 6.99], [9.091, 9.402, 4.438], [2.672, 9.524, 7.643], [1.852, 3.961, 7.607], [1.765, 6.912, 4.858], [10.049, 4.335, 8.672], [4.247, 5.747, 9.196], [1.571, 7.5, 8.856], [3.051, 1.724, 10.613], [8.104, 10.217, 7.256], [4.86, 4.659, 5.628], [4.949, 0.552, 1.592], [8.512, 7.04, 7.864], [0.139, 6.46, 0.058], [0.618, 0.601, 7.094], [10.386, 8.9, 7.166], [3.89, 2.997, 2.58], [6.482, 1.701, 3.203], [7.454, 8.687, 10.585], [8.342, 0.828, 9.769], [1.437, 2.069, 5.378], [7.59, 3.529, 8.577], [10.152, 3.844, 0.662], [8.964, 2.069, 4.189], [0.167, 1.749, 9.644], [0.042, 6.399, 2.856], [2.588, 4.222, 4.642], [2.893, 7.901, 0.18], [3.902, 1.697, 5.075]], "Zr": [[3.679, 8.223, 8.9], [2.904, 8.371, 3.937], [3.47, 3.292, 6.406]]}}, "structure_relaxed_by_dft": {"cubic_cell_side_angstrom": 10.659, "positions_angstrom": {"Al": [[5.752, 9.583, 6.328], [1.352, 1.416, 0.178]], "Hf": [[8.678, 10.06, 0.542], [1.042, 5.479, 8.826], [0.87, 5.117, 1.423], [2.463, 0.235, 6.105], [7.086, 1.499, 7.758], [9.069, 2.833, 9.836], [8.646, 8.354, 6.208], [6.145, 8.152, 1.577], [7.132, 5.072, 1.614], [0.404, 5.429, 4.788], [2.177, 2.379, 3.452], [0.333, 2.636, 7.067], [3.859, 5.997, 0.467], [7.382, 3.476, 4.501], [4.86, 0.422, 3.749], [5.686, 4.258, 9.19], [4.173, 1.137, 9.032], [5.555, 2.419, 1.378], [0.811, 8.348, 0.258], [5.235, 6.565, 6.25], [9.319, 7.737, 3.139], [8.465, 5.04, 7.26], [9.83, 10.579, 8.2], [4.191, 5.021, 3.592], [8.038, 0.304, 3.7], [3.28, 10.025, 1.174], [1.456, 7.897, 6.702], [6.876, 7.297, 9.148], [9.662, 2.758, 2.375]], "O": [[4.158, 9.691, 5.291], [6.481, 10.474, 4.893], [5.315, 6.292, 1.988], [2.863, 1.585, 7.588], [5.538, 8.254, 7.863], [4.391, 6.879, 4.389], [4.128, 9.963, 9.911], [7.727, 6.954, 2.253], [9.504, 6.876, 5.038], [9.928, 4.026, 5.941], [9.065, 0.885, 1.871], [6.639, 8.034, 5.742], [2.834, 0.374, 3.107], [1.921, 8.633, 2.214], [6.953, 2.322, 6.046], [5.233, 7.576, 10.482], [1.567, 9.34, 5.168], [2.146, 4.858, 10.475], [7.405, 9.644, 2.239], [10.037, 9.381, 9.81], [2.744, 5.617, 2.208], [0.504, 6.09, 6.904], [4.866, 3.028, 7.861], [9.969, 8.808, 1.596], [7.638, 3.098, 0.893], [5.16, 4.283, 0.53], [9.173, 1.895, 7.669], [0.557, 3.893, 3.228], [0.951, 1.961, 1.821], [8.557, 4.397, 2.975], [5.478, 0.263, 7.544], [1.487, 10.316, 0.269], [5.771, 2.046, 9.927], [4.585, 9.003, 2.6], [7.491, 5.134, 5.561], [6.394, 5.651, 7.797], [6.028, 4.159, 3.097], [7.213, 5.655, 10.288], [3.432, 7.087, 6.953], [9.063, 9.358, 4.419], [2.662, 9.501, 7.618], [1.855, 3.963, 7.591], [1.753, 6.903, 4.835], [10.015, 4.296, 8.624], [4.219, 5.734, 9.138], [1.571, 7.479, 8.824], [3.064, 1.679, 10.623], [8.033, 10.152, 7.232], [4.855, 4.627, 5.586], [4.945, 0.548, 1.603], [8.484, 7.009, 7.835], [0.137, 6.418, 0.045], [0.595, 0.593, 7.039], [10.341, 8.859, 7.144], [3.868, 2.996, 2.582], [6.467, 1.704, 3.206], [7.416, 8.65, 10.544], [8.304, 0.825, 9.721], [1.44, 2.091, 5.372], [7.557, 3.522, 8.545], [10.117, 3.817, 0.649], [8.945, 2.059, 4.18], [0.181, 1.75, 9.566], [0.052, 6.352, 2.848], [2.553, 4.245, 4.634], [2.88, 7.855, 0.193], [3.884, 1.699, 5.064]], "Zr": [[3.668, 8.177, 8.867], [2.889, 8.349, 3.91], [3.439, 3.292, 6.38]]}}, "run_times": ["melt and quench on the learned potential PET-MAD-S 1.6 (with VASP's single points, to correct its pressure), 6 runs (98 to 101 atoms): 4,024 to 8,072 s each on 4 vCPUs (AMD EPYC, Intel Xeon).", "r²SCAN+rVV10 relaxation in VASP, 6 runs (98 to 101 atoms): 285 to 1,090 s each on 16 vCPUs (AMD EPYC, Intel Xeon).", "r²SCAN response to a field in VASP, 4 runs (98 to 101 atoms): 1,479 to 1,903 s each on 16 vCPUs (AMD EPYC).", "r²SCAN+rVV10 force constants in VASP, 4 runs (98 to 101 atoms): 327 to 826 s each on 16 vCPUs (AMD EPYC).", "r²SCAN+rVV10 elastic constants in VASP, 6 runs (98 to 101 atoms): 812 to 1,308 s each on 16 vCPUs (AMD EPYC, Intel Xeon).", "HSE06 levels in VASP, 4 runs (98 to 101 atoms): 207 to 326 s each on 16 vCPUs (AMD EPYC).", "r²SCAN optical spectrum in VASP, 4 runs (98 to 101 atoms): 555 to 800 s each on 16 vCPUs (AMD EPYC, Intel Xeon)."]}